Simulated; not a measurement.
{"material": "amorphous SiO₂/largely crystalline HfO₂ with an oxide layer of 75% Ge and 25% Nb", "family": "dipole layers between amorphous silica and largely crystalline hafnia", "design": {"dopant": "Nb", "codopant": "Ge", "share": 75}, "added_cations_1e14_per_cm2": {"Ge": 5.44, "Nb": 1.81}, "method": "Learned potentials made this structure. NEP89 quenched the two films, and PET-MAD relaxed them, and then, with every mass set to 25 u, melted the middle of the stack at 5000 K, held it at 3200 K for 4.5 ps, cooled it to 1400 K in 9 ps and then to 100 K, and relaxed it. r²SCAN at 500 eV (PAW, Γ point, dipole correction) then relaxed it for up to 12 steps, towards 0.12 eV/Å. Atoms tagged 0 stayed where the potentials put them, and those tagged 2 moved as one body. The undoped stacks' and crystalline oxides' values were calculated beforehand in the DFT code, with the same PAW files. A threshold shift is the vacuum step of a blank, which is the same stack with a layer of HfO₂, less this stack's.", "check_against_measurements": "This method missed its check: for six elements, differences between mean shifts were 0.32 V off, where 0.25 was allowed and predicting no change gives 0.44. That supports a large change's direction, and not its size. The other quantities are unchecked. No measured shift was compared for Ge. No measured shift was compared for Nb.", "limits": "There is no silicon channel, gate metal or fixed charge, and the layer was put at the interface by hand. The potentials have no explicit long-range electrostatics. PET-MAD's energies favour large dipoles more than r²SCAN's do, so it probably exaggerates differences between layers. The slab's free faces can set its gap. The melt's height is fixed by an assumed volume for each oxide, which the added thickness mostly repeats.", "note": "This is one small glass. Its step scatters from glass to glass by 0.6 to 1.2 V, depending on the layer, so only the mean of many is a prediction. A state's shares are as the DFT code divides it among the atoms, and another division would give other shares.", "zero_of_the_shifts": "The blank only adds HfO₂ to HfO₂, which should shift nothing, yet its vacuum step lies 0.26 ± 0.05 V from that of the stack with no layer, for an unknown cause. So the zero of these shifts is unsure by about that much, and those from the blank were mostly more negative than the measured ones. This layer's mean shift is negative from the blank and positive from the stack with no layer, so the calculation doesn't show which way it moves a threshold.", "threshold_shift_of_all_cells_V": {"mean": -0.084, "standard_error": 0.078, "cells": 128, "mean_from_the_stack_with_no_layer": 0.18}, "r2SCAN": {"vacuum_step_hafnia_less_silica_eV": -1.584, "slab_gap_eV": 3.424, "highest_filled_state_shares": {"O": 0.95, "Si": 0.0, "Hf": 0.04, "Ge": 0.01, "Nb": 0.0}, "lowest_empty_state_shares": {"O": 0.33, "Si": 0.0, "Hf": 0.06, "Ge": 0.03, "Nb": 0.59}, "threshold_shift_V": -0.008, "largest_force_left_eV_per_angstrom": 0.084, "dopants": {"Ge": {"effective_coordination_number": 4.11, "oxygen_bond_angstrom": 1.775, "share_of_its_oxygens_on_Si": 0.0, "share_of_its_oxygens_on_Hf": 0.81}, "Nb": {"effective_coordination_number": 5.1, "oxygen_bond_angstrom": 1.927, "share_of_its_oxygens_on_Si": 0.18, "share_of_its_oxygens_on_Hf": 0.64}}, "Si_O_Si_bridges": 46, "oxygens_on_one_Si": 4, "O_O_bonds": 0}, "structure_from_the_learned_potentials": {"cell_angstrom": [10.5, 10.5, 29.0], "elements": "O O O Si O Si O Si O O O Si Si O Si O Si O O Si O O O Si Si O O O Si Si O Si O Si O Si O Si O Si O O Si O Si O O O O Si O O O O O O O O O O Si O Si O Si O O O O O Si O O O O O Hf O Hf Hf Hf Hf O O O O Hf O O Hf O O Hf O O Hf O O Hf O O O Hf O O O O Hf O Hf Hf O O O Hf O Hf O Hf O Hf O O Hf O O O O O O O O O O Hf Hf O Hf O Hf O O Hf O O O O Ge Ge O Ge O Nb O O Ge O O O O Ge O O O O O Ge O Nb", "tags": "0001011001011100000101101101110001101010100110110100101011000011010100011111211122112121222222122211211121212212221112121112222121121121221221121111111111111111111111111", "positions_angstrom": [[5.747, 2.725, 7.478], [1.735, 3.892, 5.509], [0.318, 4.396, 7.656], [6.198, 3.126, 8.979], [6.294, 5.914, 7.338], [4.602, 3.988, 11.362], [1.416, 3.788, 9.847], [0.259, 4.372, 6.028], [9.318, 0.576, 5.248], [6.044, 5.89, 13.838], [5.131, 6.697, 5.242], [9.804, 8.717, 11.102], [0.648, 5.003, 9.101], [0.54, 2.204, 11.822], [8.843, 1.992, 5.908], [10.344, 5.91, 5.625], [7.461, 5.685, 8.44], [9.013, 8.357, 5.888], [1.593, 8.544, 7.612], [6.866, 8.004, 10.374], [6.5, 4.325, 5.287], [5.733, 8.878, 9.584], [10.002, 10.128, 11.923], [5.953, 2.95, 5.889], [1.636, 7.972, 9.116], [4.598, 5.577, 11.781], [3.918, 0.04, 8.474], [9.878, 5.407, 10.064], [10.009, 5.699, 11.677], [4.293, 8.959, 8.824], [9.634, 3.344, 5.418], [9.035, 6.769, 6.09], [1.346, 0.962, 8.28], [1.492, 3.51, 11.447], [5.833, 3.127, 12.061], [6.416, 5.857, 5.709], [0.427, 8.642, 9.94], [2.049, 9.017, 6.129], [6.608, 1.865, 9.914], [10.226, 0.905, 8.311], [7.082, 6.541, 9.733], [4.352, 7.884, 7.581], [3.193, 3.701, 6.237], [1.546, 6.356, 9.036], [5.279, 6.747, 12.701], [0.735, 9.336, 5.272], [3.07, 8.413, 9.767], [3.671, 5.896, 15.415], [9.304, 1.963, 7.477], [6.701, 1.79, 11.555], [8.743, 6.346, 7.662], [9.842, 10.011, 7.584], [0.846, 4.858, 12.154], [4.4, 3.028, 5.324], [8.293, 8.762, 10.475], [3.531, 5.275, 6.718], [4.965, 3.89, 9.76], [3.106, 3.394, 11.746], [7.236, 1.981, 5.573], [2.794, 10.474, 6.237], [9.833, 9.723, 5.984], [7.792, 6.409, 5.134], [9.785, 1.195, 11.425], [8.314, 1.752, 11.917], [3.943, 6.858, 6.345], [9.741, 1.078, 9.819], [7.516, 4.09, 8.757], [10.025, 7.322, 11.947], [2.828, 7.73, 5.531], [3.059, 2.506, 7.36], [2.815, 0.906, 7.589], [6.357, 7.682, 11.874], [3.925, 2.675, 14.894], [7.124, 10.062, 18.432], [5.775, 5.396, 20.048], [8.733, 5.077, 12.438], [0.511, 5.562, 23.435], [5.701, 2.775, 20.205], [2.648, 9.043, 18.277], [0.471, 6.358, 19.642], [2.262, 8.226, 22.331], [7.51, 5.563, 23.435], [4.125, 4.942, 18.399], [2.346, 8.002, 20.08], [7.512, 6.815, 21.852], [2.875, 0.54, 16.543], [9.26, 8.226, 22.334], [9.353, 2.509, 20.165], [7.509, 4.091, 22.048], [5.758, 2.975, 22.338], [0.51, 9.341, 22.048], [9.259, 4.415, 23.863], [7.512, 0.31, 23.441], [7.508, 1.564, 21.86], [9.194, 5.278, 19.968], [0.511, 0.309, 23.442], [5.765, 9.663, 23.863], [2.261, 4.412, 23.865], [4.097, 1.096, 19.847], [8.952, 10.141, 16.67], [7.513, 9.344, 22.044], [5.748, 7.969, 20.249], [7.533, 6.432, 19.777], [9.256, 10.476, 19.727], [5.756, 1.607, 23.814], [2.296, 5.401, 20.13], [2.259, 6.855, 23.803], [3.978, 6.522, 19.747], [5.76, 6.858, 23.805], [4.009, 5.562, 23.434], [9.122, 3.749, 18.462], [4.007, 4.089, 22.045], [9.258, 9.661, 23.866], [9.262, 1.605, 23.814], [2.395, 3.895, 18.679], [5.774, 0.224, 20.393], [4.921, 9.886, 13.457], [2.258, 1.602, 23.816], [0.483, 1.047, 19.792], [5.758, 4.417, 23.86], [4.642, 1.507, 16.32], [9.531, 4.323, 16.587], [0.619, 0.253, 15.152], [2.258, 2.972, 22.34], [0.51, 6.814, 21.85], [4.011, 6.815, 21.85], [2.263, 9.66, 23.861], [7.533, 3.506, 14.659], [9.263, 6.856, 23.807], [7.231, 7.701, 18.21], [2.161, 2.53, 20.154], [0.51, 1.562, 21.858], [4.477, 10.15, 18.296], [8.573, 6.401, 15.208], [9.258, 2.974, 22.339], [8.917, 8.941, 18.301], [4.008, 1.563, 21.858], [5.763, 8.226, 22.331], [2.314, 0.075, 19.677], [4.013, 0.31, 23.441], [4.015, 9.342, 22.047], [9.288, 7.845, 20.133], [7.479, 1.096, 19.802], [0.51, 4.089, 22.048], [7.357, 2.457, 18.3], [9.868, 7.029, 17.772], [4.423, 7.778, 18.15], [10.477, 0.404, 16.78], [3.823, 4.176, 15.837], [0.636, 9.683, 17.978], [2.259, 10.159, 15.154], [3.026, 10.374, 13.633], [5.814, 3.911, 18.624], [5.422, 0.052, 15.209], [0.102, 1.819, 17.873], [2.299, 6.751, 16.136], [4.144, 2.334, 18.256], [7.399, 4.935, 18.262], [0.809, 6.324, 15.359], [2.321, 3.93, 16.679], [5.795, 8.894, 18.69], [5.393, 3.666, 16.624], [4.432, 7.94, 13.369], [5.946, 0.485, 12.159], [2.063, 6.903, 17.885], [0.531, 4.557, 18.639], [9.862, 5.996, 16.317], [2.522, 8.557, 15.979], [7.743, 5.099, 14.078]]}, "structure_after_r2SCAN": {"cell_angstrom": [10.5, 10.5, 29.0], "elements": "O O O Si O Si O Si O O O Si Si O Si O Si O O Si O O O Si Si O O O Si Si O Si O Si O Si O Si O Si O O Si O Si O O O O Si O O O O O O O O O O Si O Si O Si O O O O O Si O O O O O Hf O Hf Hf Hf Hf O O O O Hf O O Hf O O Hf O O Hf O O Hf O O O Hf O O O O Hf O Hf Hf O O O Hf O Hf O Hf O Hf O O Hf O O O O O O O O O O Hf Hf O Hf O Hf O O Hf O O O O Ge Ge O Ge O Nb O O Ge O O O O Ge O O O O O Ge O Nb", "tags": "0001011001011100000101101101110001101010100110110100101011000011010100011111211122112121222222122211211121212212221112121112222121121121221221121111111111111111111111111", "positions_angstrom": [[5.747, 2.725, 7.478], [1.735, 3.892, 5.509], [0.318, 4.396, 7.656], [6.218, 3.102, 8.978], [6.294, 5.914, 7.338], [4.629, 3.89, 11.378], [1.44, 3.77, 9.838], [0.259, 4.372, 6.028], [9.318, 0.576, 5.248], [6.217, 5.757, 13.835], [5.131, 6.697, 5.242], [9.812, 8.681, 11.113], [0.678, 4.991, 9.096], [0.547, 2.186, 11.812], [8.843, 1.992, 5.908], [10.344, 5.91, 5.625], [7.461, 5.685, 8.44], [9.013, 8.357, 5.888], [1.593, 8.544, 7.612], [6.847, 7.986, 10.4], [6.5, 4.325, 5.287], [5.727, 8.857, 9.592], [10.035, 10.095, 11.918], [5.953, 2.95, 5.889], [1.638, 7.958, 9.11], [4.662, 5.465, 11.836], [3.918, 0.04, 8.474], [9.91, 5.4, 10.055], [10.055, 5.669, 11.667], [4.291, 8.958, 8.822], [9.634, 3.344, 5.418], [9.035, 6.769, 6.09], [1.346, 0.962, 8.28], [1.515, 3.478, 11.436], [5.84, 2.995, 12.052], [6.416, 5.857, 5.709], [0.406, 8.594, 9.924], [2.049, 9.017, 6.129], [6.646, 1.822, 9.877], [10.226, 0.905, 8.311], [7.081, 6.528, 9.751], [4.352, 7.884, 7.581], [3.193, 3.701, 6.237], [1.581, 6.34, 9.022], [5.342, 6.607, 12.777], [0.735, 9.336, 5.272], [3.066, 8.414, 9.765], [3.903, 5.66, 15.586], [9.304, 1.963, 7.477], [6.724, 1.688, 11.516], [8.743, 6.346, 7.662], [9.842, 10.011, 7.584], [0.901, 4.846, 12.133], [4.4, 3.028, 5.324], [8.278, 8.73, 10.537], [3.531, 5.275, 6.718], [4.982, 3.836, 9.774], [3.122, 3.323, 11.738], [7.236, 1.981, 5.573], [2.794, 10.474, 6.237], [9.833, 9.723, 5.984], [7.792, 6.409, 5.134], [9.804, 1.16, 11.423], [8.328, 1.692, 11.905], [3.943, 6.858, 6.345], [9.751, 1.05, 9.819], [7.516, 4.09, 8.757], [10.041, 7.287, 11.96], [2.828, 7.73, 5.531], [3.059, 2.506, 7.36], [2.815, 0.906, 7.589], [6.286, 7.69, 11.907], [4.322, 2.553, 14.858], [7.344, 9.617, 18.573], [6.076, 4.926, 20.203], [8.8, 4.999, 12.421], [0.796, 5.074, 23.581], [6.009, 2.307, 20.346], [2.877, 8.577, 18.528], [0.752, 5.924, 19.773], [2.547, 7.738, 22.477], [7.795, 5.074, 23.581], [4.388, 4.468, 18.599], [2.592, 7.508, 20.264], [7.796, 6.327, 21.998], [3.316, 0.358, 16.543], [9.545, 7.738, 22.48], [9.63, 2.07, 20.306], [7.794, 3.603, 22.194], [6.042, 2.487, 22.484], [0.794, 8.853, 22.194], [9.544, 3.926, 24.009], [7.797, -0.178, 23.587], [7.793, 1.076, 22.006], [9.49, 4.828, 20.1], [0.795, -0.179, 23.588], [6.05, 9.175, 24.009], [2.545, 3.924, 24.011], [4.383, 0.652, 19.958], [9.218, 9.74, 16.829], [7.798, 8.855, 22.19], [6.032, 7.497, 20.403], [7.832, 5.979, 19.914], [9.499, 10.04, 19.864], [6.04, 1.119, 23.96], [2.557, 4.942, 20.245], [2.544, 6.367, 23.949], [4.275, 6.028, 19.924], [6.045, 6.369, 23.951], [4.294, 5.074, 23.58], [9.413, 3.316, 18.578], [4.292, 3.601, 22.191], [9.543, 9.173, 24.012], [9.547, 1.117, 23.96], [2.643, 3.452, 18.782], [6.041, -0.223, 20.55], [5.139, 9.652, 13.418], [2.543, 1.114, 23.962], [0.741, 0.587, 19.937], [6.043, 3.928, 24.006], [5.02, 1.331, 16.25], [9.78, 3.94, 16.701], [0.931, -0.077, 15.344], [2.543, 2.484, 22.486], [0.795, 6.326, 21.996], [4.296, 6.327, 21.996], [2.548, 9.172, 24.007], [7.715, 3.292, 14.606], [9.548, 6.367, 23.953], [7.475, 7.258, 18.353], [2.48, 2.073, 20.246], [0.795, 1.074, 22.004], [4.668, 9.625, 18.537], [8.812, 6.067, 15.294], [9.543, 2.486, 22.485], [9.144, 8.521, 18.438], [4.292, 1.075, 22.004], [6.048, 7.738, 22.477], [2.574, -0.384, 19.912], [4.297, -0.179, 23.587], [4.3, 8.854, 22.193], [9.561, 7.401, 20.263], [7.723, 0.666, 19.937], [0.795, 3.601, 22.194], [7.65, 2.026, 18.414], [10.069, 6.628, 17.885], [4.659, 7.273, 18.33], [10.732, 0.026, 16.937], [4.12, 3.944, 15.932], [0.919, 9.357, 18.166], [2.59, 9.884, 15.301], [3.262, 10.126, 13.733], [6.101, 3.469, 18.763], [5.746, -0.135, 15.11], [0.364, 1.444, 18.028], [2.5, 6.491, 16.264], [4.61, 1.865, 18.319], [7.689, 4.503, 18.403], [1.031, 6.008, 15.482], [2.67, 3.525, 16.785], [6.031, 8.415, 18.843], [5.688, 3.434, 16.736], [4.488, 7.724, 13.542], [6.014, 0.341, 12.073], [2.236, 6.541, 18.011], [0.813, 4.164, 18.718], [10.077, 5.612, 16.42], [2.767, 8.29, 16.177], [7.889, 4.914, 14.097]]}, "run_times": ["melt and quench of 2 cells with the learned potential PET-MAD, 64 runs (169 atoms): 3,325 to 6,371 s each on 4 vCPUs (AMD EPYC, Intel Xeon).", "r²SCAN relaxation, 128 runs (169 atoms): 109 to 1,990 s each on 16 vCPUs (AMD EPYC, Intel Xeon).", "HSE06 single point, 4 runs (169 atoms): 419 to 728 s each on 16 vCPUs (AMD EPYC, Intel Xeon)."]}